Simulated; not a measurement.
{"formula": "TiNi12Si3", "space_group": "P4/mmm", "property": "electric field gradients and quadrupole couplings", "method": {"name": "r²SCAN", "program": "our DFT code", "known_error": "In our tests on 74 crystals, 83 quadrupole couplings of various elements lay typically 10% from the measured ones, and within 25% four times in five, though small ones can be far off."}, "notes": ["The gradients are for atoms at rest. Vzz is the tensor's principal value of largest size. A coupling is the size of eQVzz/h, for the isotope's tabulated quadrupole moment Q (Stone, IAEA, INDC(NDS)-0833, 2021). A site's number counts its element's sites in the structure's order."], "caution": "Some of these results are doubtful; see the notes after them.", "values": {"sites": {"Ti": {"Vzz_1e21_V_per_m2": 1.03, "asymmetry": 0.0, "Vzz_axis": "along c", "isotope": "49Ti", "quadrupole_coupling_size_MHz": 6.15, "highest_NQR_line_MHz": 1.32}, "Ni1": {"Vzz_1e21_V_per_m2": -4.31, "asymmetry": 0.0, "isotope": "61Ni", "quadrupole_coupling_size_MHz": 16.9, "highest_NQR_line_MHz": 8.44}, "Ni2": {"Vzz_1e21_V_per_m2": -5.16, "asymmetry": 0.0, "isotope": "61Ni", "quadrupole_coupling_size_MHz": 20.2, "highest_NQR_line_MHz": 10.1}, "Ni3": {"Vzz_1e21_V_per_m2": -4.98, "asymmetry": 0.0, "isotope": "61Ni", "quadrupole_coupling_size_MHz": 19.5, "highest_NQR_line_MHz": 9.75}, "Ni4": {"Vzz_1e21_V_per_m2": -4.13, "asymmetry": 0.07, "isotope": "61Ni", "quadrupole_coupling_size_MHz": 16.2, "highest_NQR_line_MHz": 8.1}, "Ni5": {"Vzz_1e21_V_per_m2": -5.24, "asymmetry": 0.04, "isotope": "61Ni", "quadrupole_coupling_size_MHz": 20.5, "highest_NQR_line_MHz": 10.3}, "Si1": {"Vzz_1e21_V_per_m2": 0.05, "asymmetry": 0.0}, "Si2": {"Vzz_1e21_V_per_m2": -0.03}}}, "structure": {"cell": {"a": 3.499, "c": 13.908}, "sites": [["Ti", "1a", 0, 0, 0], ["Ni", "1c", 0.5, 0.5, 0], ["Ni", "1d", 0.5, 0.5, 0.5], ["Ni", "2h", 0.5, 0.5, 0.2541], ["Ni", "4i", 0, 0.5, 0.1309], ["Ni", "4i", 0, 0.5, 0.3766], ["Si", "1b", 0, 0, 0.5], ["Si", "2g", 0, 0, 0.2534]], "relaxed_in": "r²SCAN", "starting_structure": "a guess, made by putting other elements into another crystal's structure, and relaxing or resizing it with learned potentials"}, "ground_state": {"method": "r²SCAN", "program": "our DFT code", "energy_above_hull_meV_per_atom": 5, "magnetic_order": "none"}, "notes_on_the_results": {"notes": ["The gradient at Ni1, Ni2, Ni3, Ni4 and Ni5 is less sure than the known error says. In our repeats of gradients over 0.3 × 10²¹ V/m² that passed our other checks, our DFT code's and VASP's sizes differed by over a quarter at 17 of 48 sites of Ni and 12 of 44 of Ir, against 4% of all others.", "At Ni1, Ni2, Ni3, Ni4, Ni5, Si1 and Si2, a coarser mesh of k-points may change the gradient by up to a quarter, or by 0.04 × 10²¹ V/m² where it is small.", "At Si2 the asymmetry comes out as 0.00. Only Vzz is given as a value, and it shows only that the gradient is near zero, since in a metal so small a one may be mostly the k-mesh's noise."]}, "run_times": {"this_property": ["Our DFT code, r²SCAN single point with electric field gradients (16 atoms, 1,176 k-points): 24 s on 16 vCPUs (AMD EPYC).", "Our DFT code, r²SCAN single point with electric field gradients (16 atoms, 512 k-points): 56 s on 4 vCPUs (Intel Xeon).", "Together these used 10 vCPU-minutes."]}}